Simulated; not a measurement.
{"material": "Two layers of WS₂, parallel, in a vertical field", "series": ["Two layers of WS₂, parallel: the vertical field changes"], "method": "Plane-wave PAW DFT in VASP, for free-standing layers, in r²SCAN+rVV10, rev-vdW-DF2 and LDA at 380 eV and 12×12 k-points. Each method's structures were relaxed with no field or carriers, and their atoms are held, so only the electrons respond. A uniform field is applied across the layers, with a dipole correction. The stated field is the one in the vacuum, which is D/ε₀, and is positive upward. HSE06 gives single points on the r²SCAN+rVV10 structures, at 350 eV and 9×9 k-points. Levels are generalised Kohn–Sham ones, on the mesh and the lines of symmetry, or for HSE06 on its mesh and at the main method's edges and valleys. There is no spin or spin–orbit coupling. Each layer's type of structure is assumed, and it may never have been made in that form. The FFT grids are set by hand, so that compared runs share them, and VASP warns wherever one is under its accurate size.", "definitions": "A stacking's letters are its planes' sites from the bottom, with capitals for the anions and a space between layers. Two layers are parallel if the sites run the same way from the first plane of each to its second. In the eclipsed stacking the facing anions lie over each other, and the hollow ones are a third and two thirds of the cell's long diagonal from it. The bridge lies midway between the hollows. The second hollow is the first's mirror image, and so has these gaps and energies, and the opposite steps, at the opposite fields. The potential's step is the electrostatic potential in the vacuum above less that below, and so is positive where the dipole points up. Here the applied field's own drop is taken out, so the step has the layers' own dipole and the induced one. The screened thickness is the step's slope against the field, which for a uniform slab is its thickness times 1 − 1/ε. A gap is null where it wasn't calculated, or where the vacuum's own levels come near the conduction edge. Each list runs over the stated points.", "known_errors": ["The response to a field wasn't checked against measurements. With no field, r²SCAN+rVV10's steps are 10% off measured ones in bilayers and 20% in thicker stacks, for BN and dichalcogenides. It puts MoS₂'s above those of WS₂, MoSe₂ and WSe₂, where the one study of all four puts it lowest.", "With the atoms held, the lattice's own response is missing.", "Band edges and gaps weren't checked against measurements. These methods' gaps, HSE06's included, are usually under a free layer's quasiparticle gap."], "fields_V_per_nm": [-2, -1, -0.4, 0, 0.4, 1, 2], "first hollow (AbA BcB)": {"potential's_step_mV": {"r²SCAN+rVV10": [-2088.5, -1070.7, -460.3, -53.2, 353.9, 964.2, 1981.8], "LDA": [-2145.4, -1112.8, -493.4, -80.3, 332.7, 952.1, 1984.7], "HSE06": [-2062.7, null, null, -47.6, null, null, 1967.1]}, "screened_thickness_A": {"r²SCAN+rVV10": 10.18, "LDA": 10.33, "HSE06": 10.07}, "gap_eV": {"r²SCAN+rVV10": [1.438, 1.505, 1.537, 1.513, 1.487, 1.446, 1.371], "LDA": [1.342, 1.346, 1.342, 1.338, 1.331, 1.318, 1.288], "HSE06": [1.823, null, null, 1.912, null, null, 1.763]}}, "energies_meV_per_cell": {"the bridge over the first hollow (AbA BcB)": {"r²SCAN+rVV10": [14.29, 14.04, 13.89, 13.79, 13.69, 13.53, 13.27], "LDA": [18.3, 17.95, 17.72, 17.58, 17.42, 17.19, 16.8]}}, "r²SCAN+rVV10_structure_of_the_first_hollow": {"cell_A": [[2.7482, -1.5867, 0.0], [2.7482, 1.5867, 0.0], [0.0, 0.0, 24.0]], "fractional_positions": {"S": "0.0000 0.0000 0.3043; 0.0000 0.0000 0.4347; 0.3333 0.3333 0.5654; 0.3333 0.3333 0.6957", "W": "0.3333 0.3333 0.3694; 0.6667 0.6667 0.6305"}}, "run_times": ["r²SCAN+rVV10 relaxation in VASP, 2 runs (3 atoms): 62 to 94 s each on 8 vCPUs (AMD EPYC).", "r²SCAN+rVV10 relaxation in VASP (6 atoms): 176 s on 16 vCPUs (AMD EPYC).", "r²SCAN+rVV10 relaxation in VASP (6 atoms): 155 s on 32 vCPUs (AMD EPYC).", "r²SCAN+rVV10 single point and bands in a field in VASP, 6 runs (6 atoms): 82 to 160 s each on 16 vCPUs (AMD EPYC, Intel Xeon).", "r²SCAN+rVV10 single point and bands in VASP (6 atoms): 120 s on 16 vCPUs (AMD EPYC).", "r²SCAN+rVV10 single point and bands in a field in VASP, 6 runs (6 atoms): 83 to 167 s each on 32 vCPUs (AMD EPYC, Intel Xeon).", "r²SCAN+rVV10 single point and bands in VASP (6 atoms): 80 s on 32 vCPUs (AMD EPYC).", "rev-vdW-DF2 relaxation in VASP, 2 runs (3 to 6 atoms): 60 to 80 s each on 8 vCPUs (AMD EPYC).", "rev-vdW-DF2 relaxation in VASP (6 atoms): 87 s on 16 vCPUs (AMD EPYC).", "rev-vdW-DF2 single point and bands in a field in VASP, 6 runs (6 atoms): 82 to 109 s each on 8 vCPUs (AMD EPYC).", "rev-vdW-DF2 single point and bands in VASP (6 atoms): 93 s on 8 vCPUs (AMD EPYC).", "rev-vdW-DF2 single point and bands in a field in VASP, 6 runs (6 atoms): 62 to 114 s each on 16 vCPUs (AMD EPYC, Intel Xeon).", "rev-vdW-DF2 single point and bands in VASP (6 atoms): 79 s on 16 vCPUs (AMD EPYC).", "LDA relaxation in VASP, 2 runs (3 to 6 atoms): 35 to 82 s each on 8 vCPUs (AMD EPYC).", "LDA relaxation in VASP (6 atoms): 81 s on 16 vCPUs (AMD EPYC).", "LDA single point and bands in a field in VASP, 6 runs (6 atoms): 66 to 99 s each on 8 vCPUs (AMD EPYC).", "LDA single point and bands in VASP (6 atoms): 53 s on 8 vCPUs (Intel Xeon).", "LDA single point and bands in a field in VASP, 6 runs (6 atoms): 61 to 106 s each on 16 vCPUs (AMD EPYC).", "LDA single point and bands in VASP (6 atoms): 106 s on 16 vCPUs (AMD EPYC).", "HSE06-D3(BJ) single point in VASP, 3 runs (6 atoms): 686 to 1,821 s each on 32 vCPUs (AMD EPYC, Intel Xeon)."]}